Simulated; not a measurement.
{"material": "amorphous SiO₂/largely crystalline HfO₂ with an oxide layer of 50% Dy and 50% Ra, at 3.6×10¹⁴ cations/cm²", "family": "thinner and thicker dipole layers between amorphous silica and largely crystalline hafnia", "design": {"dopant": "Ra", "codopant": "Dy", "share": 50, "cations": 4}, "added_cations_1e14_per_cm2": {"Dy": 1.81, "Ra": 1.81}, "method": "Learned potentials made this structure. NEP89 quenched the two films, and PET-MAD relaxed them, and then, with every mass set to 25 u, melted the middle of the stack at 5000 K, held it at 3200 K for 4.5 ps, cooled it to 1400 K in 9 ps and then to 100 K, and relaxed it. r²SCAN in our DFT code at 500 eV (PAW, Γ point, dipole correction) then relaxed it for up to 12 steps, towards 0.12 eV/Å. Atoms tagged 0 stayed where the potentials put them, and those tagged 2 moved as one body. The undoped stacks' and crystalline oxides' values were calculated beforehand in our DFT code, with the same PAW files. A threshold shift is the vacuum step of a blank, which is the same stack with a layer of HfO₂, less this stack's. The learned potential is poor for open 4f shells, so it melted Y in place of Dy, and only the DFT relaxation tells the two apart. There Dy is trivalent, with its 4f electrons held in the core, so their levels are left out of the gap. The blank's layer has as many cations as this one. What HSE06 adds to the blank is taken from a blank with eight. No cell was tested for whether bonds still join the silica to the hafnia.", "check_against_measurements": "At this dose the method failed its check. With La, Al and Y, mean shifts from the blank were 0.165 V off, where predicting no shift gives 0.166, though the three came out in the measured order. From the stack with no layer, which wasn't the check's zero, they were 0.05 V off. The measured values were interpolated or scaled from other doses, and the other elements and quantities are unchecked at this one. Measured with Dy alone, in other stacks: about −0.25 V from a 1 nm cap, of which an unknown share reached the interface (Van Elshocht et al., Journal of Vacuum Science and Technology B 27, 209, 2009). No measured shift was compared for Ra.", "limits": "There is no silicon channel, gate metal or fixed charge, and the layer was put at the interface by hand. The potentials have no explicit long-range electrostatics. PET-MAD's energies favour large dipoles more than r²SCAN's do, so it probably exaggerates differences between layers. The slab's free faces can set its gap. The melt's height is fixed by an assumed volume for each oxide, which the added thickness mostly repeats.", "note": "This is one small glass. Its step scatters from glass to glass by 0.6 to 1.2 V, depending on the layer, so only the mean of many is a prediction. A state's shares are as our DFT code divides it among the atoms, and another division would give other shares.", "caution": "Some of these results are doubtful; see the notes after them.", "zero_of_the_shifts": "The blank only adds HfO₂ to HfO₂, which should shift nothing, yet its vacuum step lies 0.21 ± 0.05 V from that of the stack with no layer, for an unknown cause. So the zero of these shifts is unsure by about that much, and those from the blank were mostly more negative than the measured ones.", "threshold_shift_of_all_cells_V": {"mean": -0.518, "standard_error": 0.079, "cells": 128, "mean_from_the_stack_with_no_layer": -0.305}, "r2SCAN": {"vacuum_step_hafnia_less_silica_eV": -1.014, "slab_gap_eV": 4.359, "highest_filled_state_shares": {"O": 0.95, "Si": 0.0, "Hf": 0.05, "Dy": 0.0, "Ra": 0.0}, "lowest_empty_state_shares": {"O": 0.59, "Si": 0.01, "Hf": 0.33, "Dy": 0.01, "Ra": 0.07}, "threshold_shift_V": -0.865, "largest_force_left_eV_per_angstrom": 0.948, "dopants": {"Dy": {"effective_coordination_number": 5.55, "oxygen_bond_angstrom": 2.315, "share_of_its_oxygens_on_Si": 0.23, "share_of_its_oxygens_on_Hf": 0.85}, "Ra": {"effective_coordination_number": 6.52, "oxygen_bond_angstrom": 2.89, "share_of_its_oxygens_on_Si": 0.15, "share_of_its_oxygens_on_Hf": 0.85}}, "Si_O_Si_bridges": 44, "oxygens_on_one_Si": 8, "O_O_bonds": 0}, "structure_from_the_learned_potentials": {"cell_angstrom": [10.5, 10.5, 28.0], "elements": "O Si Si O O Si Si O O Si O O O O O O Si Si O O O O O Si O O O O O Si O O Si Si Si O O O O O Si O Si O O Si O Si O O O O O O Si Si Si O Si O Si O O O O O Si Si Si O O O O O Hf O O O O O Hf O Hf O Hf O O O O Hf O O O O O Hf O Hf Hf O Hf O O Hf Hf O O O O Hf O O Hf O O Hf Hf O Hf Hf O Hf Hf O O O Hf O O O O Hf O Hf O O Hf Hf O O O O O O O O Dy Ra Ra O Dy O O", "tags": "100010010110110111110011000011111010011100101100100110011100101100100111222212212121221211222221122221211212112212211212111111212112211222111111111111111", "positions_angstrom": [[1.172, 3.07, 10.729], [0.858, 0.258, 6.47], [0.683, 7.931, 6.122], [0.767, 7.976, 7.752], [7.244, 3.102, 13.067], [5.648, 7.048, 6.377], [1.409, 3.101, 6.535], [2.172, 0.337, 14.336], [6.904, 7.275, 5.324], [6.221, 8.951, 13.161], [10.395, 7.037, 11.182], [8.52, 2.298, 7.997], [1.662, 2.573, 13.286], [2.923, 1.429, 9.762], [2.857, 6.079, 7.842], [4.496, 10.196, 10.678], [1.264, 6.359, 11.639], [2.634, 1.304, 13.076], [8.146, 7.822, 11.1], [2.182, 9.189, 9.874], [10.346, 3.455, 6.277], [1.143, 9.414, 5.588], [5.258, 9.644, 14.258], [9.647, 8.463, 11.127], [4.306, 6.373, 5.721], [8.108, 4.556, 6.776], [7.948, 8.412, 7.409], [8.141, 2.042, 5.524], [10.11, 9.304, 12.414], [7.574, 2.539, 9.341], [8.643, 5.111, 11.728], [1.873, 6.048, 10.204], [4.985, 6.536, 11.393], [8.178, 8.204, 5.788], [6.081, 10.451, 10.532], [1.36, 10.481, 7.993], [1.685, 6.778, 5.594], [2.18, 0.165, 11.946], [6.52, 9.352, 9.424], [5.027, 5.008, 14.565], [8.206, 0.493, 6.078], [6.148, 6.028, 7.525], [8.415, 3.526, 12.068], [6.993, 0.261, 7.173], [1.006, 5.014, 12.465], [2.946, 10.49, 10.485], [1.627, 2.932, 8.122], [8.802, 3.104, 6.601], [10.05, 9.244, 9.746], [5.395, 8.51, 7.106], [6.852, 3.969, 9.027], [8.497, 2.748, 10.643], [4.341, 6.713, 9.909], [9.749, 0.4, 6.592], [2.838, 5.842, 6.248], [2.304, 2.902, 9.569], [7.953, 6.226, 10.758], [6.413, 5.913, 11.095], [6.639, 9.308, 7.841], [1.596, 1.596, 5.902], [0.79, 3.452, 12.253], [2.412, 4.269, 5.962], [5.193, 7.819, 12.448], [6.529, 1.376, 9.862], [9.667, 7.594, 5.599], [8.064, 9.692, 5.083], [3.184, 5.71, 9.366], [0.899, 9.18, 8.843], [7.376, 5.182, 8.093], [8.28, 6.02, 9.165], [9.81, 3.05, 12.784], [3.419, 4.097, 9.582], [4.849, 6.728, 21.106], [4.519, 8.477, 22.916], [3.37, 10.228, 22.491], [7.328, 4.978, 22.87], [2.438, 5.347, 14.754], [9.772, 8.48, 22.914], [7.37, 10.231, 20.911], [6.218, 1.321, 19.244], [0.707, 1.478, 21.384], [8.801, 7.936, 17.063], [5.963, 4.977, 21.392], [7.504, 5.852, 16.002], [3.373, 3.227, 22.488], [2.076, 4.983, 22.867], [3.977, 5.656, 12.267], [7.376, 6.722, 20.909], [2.814, 8.358, 14.73], [0.141, 8.92, 17.308], [4.846, 3.228, 21.098], [4.845, 10.23, 21.106], [10.098, 6.731, 21.101], [2.074, 1.478, 22.857], [9.771, 4.983, 22.917], [3.747, 10.011, 15.511], [0.966, 6.936, 17.136], [8.626, 6.728, 22.494], [5.962, 1.48, 21.395], [9.769, 1.474, 22.912], [8.625, 3.229, 22.499], [9.469, 10.422, 17.985], [2.121, 3.232, 20.904], [5.358, 1.65, 17.356], [5.132, 7.928, 17.883], [7.377, 3.228, 20.912], [4.093, 1.806, 12.789], [10.097, 3.232, 21.108], [3.478, 8.046, 18.86], [1.208, 9.068, 13.642], [10.091, 10.228, 21.096], [7.33, 8.477, 22.862], [3.726, 6.584, 14.074], [2.121, 10.225, 20.903], [2.126, 6.727, 20.904], [1.896, 3.218, 18.658], [2.048, 6.617, 18.806], [4.516, 1.482, 22.916], [7.59, 10.385, 18.719], [3.373, 6.727, 22.492], [6.56, 8.693, 19.063], [8.713, 7.266, 15.203], [5.723, 5.301, 16.409], [4.789, 7.188, 16.031], [4.419, 1.447, 15.552], [10.39, 8.761, 15.123], [0.712, 4.982, 21.389], [10.003, 5.745, 15.145], [2.078, 8.48, 22.861], [1.057, 1.512, 19.248], [0.792, 8.384, 19.207], [8.625, 10.227, 22.493], [7.327, 1.482, 22.871], [1.133, 5.197, 16.115], [7.106, 0.634, 16.932], [4.518, 4.974, 22.911], [0.711, 8.481, 21.386], [5.959, 8.479, 21.392], [6.1, 3.322, 16.547], [3.53, 2.045, 18.294], [5.781, 6.047, 18.316], [0.705, 3.388, 16.959], [4.584, 9.983, 17.379], [6.674, 10.053, 12.002], [7.449, 8.196, 13.911], [1.84, 9.956, 16.887], [2.713, 10.442, 18.794], [9.431, 1.715, 15.813], [8.57, 5.819, 18.617], [2.784, 5.046, 17.724], [5.363, 2.918, 14.081], [0.791, 4.99, 19.326], [1.974, 7.419, 12.651]]}, "structure_after_r2SCAN": {"cell_angstrom": [10.5, 10.5, 28.0], "elements": "O Si Si O O Si Si O O Si O O O O O O Si Si O O O O O Si O O O O O Si O O Si Si Si O O O O O Si O Si O O Si O Si O O O O O O Si Si Si O Si O Si O O O O O Si Si Si O O O O O Hf O O O O O Hf O Hf O Hf O O O O Hf O O O O O Hf O Hf Hf O Hf O O Hf Hf O O O O Hf O O Hf O O Hf Hf O Hf Hf O Hf Hf O O O Hf O O O O Hf O Hf O O Hf Hf O O O O O O O O Dy Ra Ra O Dy O O", "tags": "100010010110110111110011000011111010011100101100100110011100101100100111222212212121221211222221122221211212112212211212111111212112211222111111111111111", "positions_angstrom": [[1.318, 3.18, 10.741], [0.858, 0.258, 6.47], [0.683, 7.931, 6.122], [0.767, 7.976, 7.752], [7.255, 3.493, 12.969], [5.648, 7.048, 6.377], [1.409, 3.101, 6.535], [2.638, 0.503, 14.238], [6.904, 7.275, 5.324], [6.447, 9.134, 13.0], [10.775, 7.112, 11.229], [8.52, 2.298, 7.997], [1.67, 2.582, 13.306], [2.98, 1.444, 9.683], [2.857, 6.079, 7.842], [4.553, 10.24, 10.674], [1.635, 6.463, 11.772], [2.864, 1.513, 12.971], [8.412, 7.793, 11.132], [2.242, 9.209, 9.842], [10.346, 3.455, 6.277], [1.143, 9.414, 5.588], [5.259, 9.673, 13.961], [9.902, 8.448, 11.247], [4.306, 6.373, 5.721], [8.108, 4.556, 6.776], [7.948, 8.412, 7.409], [8.141, 2.042, 5.524], [10.338, 9.216, 12.589], [7.59, 2.556, 9.334], [8.984, 5.139, 11.509], [2.186, 6.029, 10.339], [5.264, 6.509, 11.321], [8.178, 8.204, 5.788], [6.12, 10.522, 10.457], [1.36, 10.481, 7.993], [1.685, 6.778, 5.594], [2.316, 0.309, 11.914], [6.546, 9.353, 9.42], [5.936, 6.027, 14.278], [8.206, 0.493, 6.078], [6.148, 6.028, 7.525], [8.509, 3.646, 11.991], [6.993, 0.261, 7.173], [1.307, 5.104, 12.608], [3.001, 10.522, 10.434], [1.627, 2.932, 8.122], [8.802, 3.104, 6.601], [10.145, 9.283, 9.854], [5.395, 8.51, 7.106], [6.852, 3.969, 9.027], [8.506, 2.717, 10.648], [4.594, 6.617, 9.839], [9.749, 0.4, 6.592], [2.838, 5.842, 6.248], [2.387, 2.928, 9.53], [8.178, 6.252, 10.664], [6.678, 5.856, 11.055], [6.639, 9.308, 7.841], [1.596, 1.596, 5.902], [0.919, 3.577, 12.258], [2.412, 4.269, 5.962], [5.539, 7.913, 12.212], [6.498, 1.421, 9.742], [9.667, 7.594, 5.599], [8.064, 9.692, 5.083], [3.356, 5.691, 9.331], [0.899, 9.18, 8.843], [7.376, 5.182, 8.093], [8.368, 6.055, 9.053], [9.9, 3.197, 12.756], [3.551, 4.065, 9.454], [5.509, 7.638, 21.017], [5.179, 9.387, 22.828], [4.031, 11.138, 22.402], [7.988, 5.888, 22.782], [3.331, 5.628, 14.792], [10.432, 9.39, 22.825], [8.031, 11.141, 20.822], [6.72, 2.193, 19.071], [1.367, 2.388, 21.296], [9.203, 8.775, 16.985], [6.624, 5.887, 21.304], [8.475, 6.38, 15.86], [4.034, 4.137, 22.4], [2.736, 5.893, 22.778], [4.342, 5.675, 12.334], [8.037, 7.632, 20.82], [2.978, 8.531, 14.995], [0.558, 9.734, 17.303], [5.507, 4.138, 21.009], [5.505, 11.14, 21.018], [10.758, 7.641, 21.012], [2.734, 2.388, 22.768], [10.431, 5.893, 22.828], [4.144, 10.398, 15.516], [1.187, 7.678, 17.225], [9.287, 7.638, 22.405], [6.622, 2.39, 21.307], [10.429, 2.384, 22.824], [9.285, 4.139, 22.41], [9.989, 11.269, 17.993], [2.781, 4.142, 20.816], [5.818, 2.34, 17.057], [5.774, 8.566, 17.893], [8.037, 4.138, 20.824], [4.188, 2.283, 12.617], [10.757, 4.142, 21.02], [4.071, 8.78, 18.743], [1.551, 9.244, 13.746], [10.751, 11.138, 21.007], [7.99, 9.388, 22.774], [4.27, 7.141, 13.983], [2.781, 11.135, 20.815], [2.786, 7.637, 20.816], [2.44, 4.091, 18.458], [2.532, 7.502, 18.724], [5.176, 2.392, 22.828], [8.063, 11.249, 18.605], [4.033, 7.637, 22.403], [7.074, 9.549, 19.058], [9.267, 8.132, 15.09], [6.57, 6.087, 16.14], [5.421, 7.911, 16.021], [4.893, 1.836, 15.289], [10.701, 9.874, 15.186], [1.372, 5.892, 21.301], [11.043, 7.236, 14.623], [2.738, 9.39, 22.772], [1.649, 2.427, 19.134], [1.449, 9.348, 19.152], [9.285, 11.137, 22.404], [7.988, 2.392, 22.783], [1.796, 6.134, 15.922], [7.644, 1.468, 16.768], [5.178, 5.884, 22.823], [1.371, 9.391, 21.297], [6.62, 9.389, 21.304], [6.167, 4.101, 16.158], [4.021, 2.854, 18.023], [6.56, 6.717, 18.13], [1.19, 4.407, 16.75], [5.143, 10.667, 17.293], [6.861, 10.233, 11.863], [7.717, 8.639, 13.864], [2.387, 10.618, 16.834], [3.275, 11.257, 18.69], [10.042, 2.24, 15.542], [9.285, 6.558, 18.602], [3.23, 6.011, 17.526], [5.313, 3.785, 13.851], [1.427, 5.811, 19.278], [2.457, 7.597, 12.639]]}, "notes_on_the_results": {"known_limit": "Where our DFT code holds a lanthanide's 4f shell in the core, it uses pslibrary's PAW files with an added f projector. That projector was set by agreement with VASP, so a repeat in VASP isn't wholly independent. "}, "run_times": ["melt and quench of 2 cells with the learned potential PET-MAD, 64 runs (153 atoms): 2,595 to 5,361 s each on 4 vCPUs (AMD EPYC, Intel Xeon).", "r²SCAN relaxation in our DFT code, 128 runs (153 atoms): 208 to 2,687 s each on 16 vCPUs (AMD EPYC, Intel Xeon).", "HSE06 single point in our DFT code, 4 runs (153 atoms): 413 to 945 s each on 16 vCPUs (AMD EPYC, Intel Xeon)."]}